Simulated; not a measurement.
{"series": "Added H atoms in amorphous In–Ga–Sn oxide (In:Ga:Sn = 1:1:1)", "what_changes": "the site", "about": "These values are gathered from the members' own records, and the series may have further members that aren't given here. A pair of members is compared in the methods that have both. The methods disagree on it if two put it in opposite orders, each by more than any stated margin, and it's otherwise too close to tell if one is within that margin. Signs are counted likewise. A percentage is null where the mean size is within the margin. Agreement between methods doesn't show that they're right.", "quantities": [{"quantity": "the level (+1/−1) from the conduction edge, in eV", "methods_and_checks": ["Plane-wave PAW DFT, in periodic amorphous cells of 52 to 72 metal atoms that a learned potential quenched and r²SCAN relaxed. r²SCAN found the structures, and the hybrids are single points there. DD-PBE0 has 1/ε∞ of exact exchange, and HISS is a double range-separated hybrid. \"HSE06, relaxed\" is no single point, but has each structure converged again in HSE06. At each charge DFT relaxed starting structures about the site, and for a full shell that stayed there a learned potential proposed more. The lowest form at the site was taken, which needn't be the lowest in the cell. Where hops were searched, it then settled, step by step, into any lower minimum that it reaches with its electrons kept, either over less than 0.2 eV or, if that minimum is no hop away, by a way no higher than its lowest hop. Values are for the settled form unless they say otherwise. H was searched throughout one sphere, of radius 3.5 Å about an O, so its forms lie at different places. At +1 it's a hydroxyl. At −1 it was searched as H⁻ on metal, and separately as a hydroxyl beside two electrons that metals trap within 4.2 Å of the H, and a level takes the lower of those in each method unless it says otherwise. That second search mostly began by drawing two metals together as the O between them made way, or by making room for a lone pair on any Sn, Sb or Ge. It had no learned potential, hops or settling, so how fast its form arises is unknown, and charge 0 wasn't started from it. A formation energy has the Fermi level at the conduction edge, counts O from ½O₂ and H from ½H₂ at rest, and has Kumagai and Oba's correction for a charge's images. A level (q/q′) is the Fermi level at which those charges tie. Levels are counted from the same method's conduction edge in the perfect cell, with its atoms at rest, so a negative one is in the gap and a positive one in the band. A site that has no such form, as one that traps nothing, has no value. A random sample of defects was repeated, across some tens of amorphous oxides of In or Sn with various other cations. From each method's conduction edge, 136 levels lay on average 0.53 eV higher in r²SCAN than in the RPA with G₀W₀'s edge, and 0.38 higher in HSE06 (20 and 14% of G₀W₀'s gap). DD-PBE0's and HISS's differed from the RPA's by 2 and 4% of it (root mean squares), though their gaps are 19 and 23% wider. None of those was a one-electron level, or that of a hydroxyl's own search. Shallow forms may ionise in a larger cell. Nothing that this method gives for defects in this film has been checked against measurements. Against six measured amorphous oxides with Sn or Mg, HSE06's gaps were on average 31% too narrow, and HISS's and DD-PBE0's 12 and 15% off (root mean squares). What follows is of the same method in oxides of In, Ga and Zn alone. We found no measured thermodynamic level or formation energy of this defect in an amorphous film, so those and their trends with composition are unchecked. r²SCAN and HSE06 make H a shallow donor in crystalline ZnO, In₂O₃ and β-Ga₂O₃, as H or muonium is observed to be, while DD-PBE0 and HISS put its (+1/−1) level 0.3 eV under β-Ga₂O₃'s conduction edge. In dense amorphous InGaZnO₄ each method makes the lowest H⁺ stabler than the lowest H⁻ up to the conduction edge, in all eight cells, and in HSE06 no neutral atom was stable at any of 58 sites, as measured carriers and muons imply. A hydroxyl beside two trapped electrons, which was searched after that check, is stabler than the cell's lowest H⁺ at the edge in one of them in DD-PBE0 and HISS, and in none in r²SCAN or HSE06. With no bar set, H⁻'s filled level there (at the 50 or so sites where it stood out from the valence band) was on average 27% shallower in HSE06 than a measured state that grows with H but may be OH's, and 3 to 6% deeper in HISS and DD-PBE0. Five of hydrogen's harmonic wavenumbers in crystalline ZnO and In₂O₃ were 5.3% from measured ones in r²SCAN (root mean square, with the stretches' anharmonicity taken out), which just misses our bar of 5%. HSE06's gap of amorphous InGaZnO₄ is 21% under measured ones, and DD-PBE0's and HISS's are 8 to 9% over."], "members": [{"member": "cell 1, site 128", "note": "Its trapped form is shallow in r²SCAN.", "r²SCAN": 0.72}, {"member": "cell 1, site 131", "note": "Its trapped form is shallow in r²SCAN.", "r²SCAN": 0.69}, {"member": "cell 2, site 73", "r²SCAN": 0.56}, {"member": "cell 2, site 86", "r²SCAN": 0.83}, {"member": "cell 3, site 88"}, {"member": "cell 3, site 92", "r²SCAN": 0.99}, {"member": "cell 4, site 117", "note": "Its trapped form is shallow in r²SCAN.", "r²SCAN": 1.24}, {"member": "cell 4, site 60", "note": "Its trapped form is shallow in r²SCAN.", "r²SCAN": 0.78}, {"member": "cell 5, site 114", "r²SCAN": 0.97}, {"member": "cell 5, site 81", "note": "Its trapped form is shallow in r²SCAN.", "r²SCAN": 0.51}, {"member": "cell 6, site 113", "r²SCAN": 0.75}, {"member": "cell 6, site 97", "r²SCAN": 0.85}]}, {"quantity": "the level (+1/−1) from the conduction edge once each charge has made the most downhill of its lowest few hops, if any, in eV", "methods_and_checks": ["Plane-wave PAW DFT, in periodic amorphous cells of 52 to 72 metal atoms that a learned potential quenched and r²SCAN relaxed. r²SCAN found the structures, and the hybrids are single points there. DD-PBE0 has 1/ε∞ of exact exchange, and HISS is a double range-separated hybrid. \"HSE06, relaxed\" is no single point, but has each structure converged again in HSE06. At each charge DFT relaxed starting structures about the site, and for a full shell that stayed there a learned potential proposed more. The lowest form at the site was taken, which needn't be the lowest in the cell. Where hops were searched, it then settled, step by step, into any lower minimum that it reaches with its electrons kept, either over less than 0.2 eV or, if that minimum is no hop away, by a way no higher than its lowest hop. Values are for the settled form unless they say otherwise. H was searched throughout one sphere, of radius 3.5 Å about an O, so its forms lie at different places. At +1 it's a hydroxyl. At −1 it was searched as H⁻ on metal, and separately as a hydroxyl beside two electrons that metals trap within 4.2 Å of the H, and a level takes the lower of those in each method unless it says otherwise. That second search mostly began by drawing two metals together as the O between them made way, or by making room for a lone pair on any Sn, Sb or Ge. It had no learned potential, hops or settling, so how fast its form arises is unknown, and charge 0 wasn't started from it. A formation energy has the Fermi level at the conduction edge, counts O from ½O₂ and H from ½H₂ at rest, and has Kumagai and Oba's correction for a charge's images. A level (q/q′) is the Fermi level at which those charges tie. Levels are counted from the same method's conduction edge in the perfect cell, with its atoms at rest, so a negative one is in the gap and a positive one in the band. A site that has no such form, as one that traps nothing, has no value. A random sample of defects was repeated, across some tens of amorphous oxides of In or Sn with various other cations. From each method's conduction edge, 136 levels lay on average 0.53 eV higher in r²SCAN than in the RPA with G₀W₀'s edge, and 0.38 higher in HSE06 (20 and 14% of G₀W₀'s gap). DD-PBE0's and HISS's differed from the RPA's by 2 and 4% of it (root mean squares), though their gaps are 19 and 23% wider. None of those was a one-electron level, or that of a hydroxyl's own search. Shallow forms may ionise in a larger cell. Nothing that this method gives for defects in this film has been checked against measurements. Against six measured amorphous oxides with Sn or Mg, HSE06's gaps were on average 31% too narrow, and HISS's and DD-PBE0's 12 and 15% off (root mean squares). What follows is of the same method in oxides of In, Ga and Zn alone. We found no measured thermodynamic level or formation energy of this defect in an amorphous film, so those and their trends with composition are unchecked. r²SCAN and HSE06 make H a shallow donor in crystalline ZnO, In₂O₃ and β-Ga₂O₃, as H or muonium is observed to be, while DD-PBE0 and HISS put its (+1/−1) level 0.3 eV under β-Ga₂O₃'s conduction edge. In dense amorphous InGaZnO₄ each method makes the lowest H⁺ stabler than the lowest H⁻ up to the conduction edge, in all eight cells, and in HSE06 no neutral atom was stable at any of 58 sites, as measured carriers and muons imply. A hydroxyl beside two trapped electrons, which was searched after that check, is stabler than the cell's lowest H⁺ at the edge in one of them in DD-PBE0 and HISS, and in none in r²SCAN or HSE06. With no bar set, H⁻'s filled level there (at the 50 or so sites where it stood out from the valence band) was on average 27% shallower in HSE06 than a measured state that grows with H but may be OH's, and 3 to 6% deeper in HISS and DD-PBE0. Five of hydrogen's harmonic wavenumbers in crystalline ZnO and In₂O₃ were 5.3% from measured ones in r²SCAN (root mean square, with the stretches' anharmonicity taken out), which just misses our bar of 5%. HSE06's gap of amorphous InGaZnO₄ is 21% under measured ones, and DD-PBE0's and HISS's are 8 to 9% over."], "members": [{"member": "cell 1, site 128", "note": "Its trapped form is shallow in r²SCAN.", "r²SCAN": 0.72}, {"member": "cell 1, site 131", "note": "Its trapped form is shallow in r²SCAN.", "r²SCAN": 0.69}, {"member": "cell 2, site 73", "r²SCAN": 0.56}, {"member": "cell 2, site 86", "r²SCAN": 0.83}, {"member": "cell 3, site 88", "r²SCAN": 1.01}, {"member": "cell 3, site 92", "r²SCAN": 0.99}, {"member": "cell 4, site 117", "note": "Its trapped form is shallow in r²SCAN.", "r²SCAN": 1.24}, {"member": "cell 4, site 60", "note": "Its trapped form is shallow in r²SCAN.", "r²SCAN": 0.78}, {"member": "cell 5, site 114", "r²SCAN": 0.97}, {"member": "cell 5, site 81", "note": "Its trapped form is shallow in r²SCAN.", "r²SCAN": 0.51}, {"member": "cell 6, site 113", "r²SCAN": 0.75}, {"member": "cell 6, site 97", "r²SCAN": 0.85}]}, {"quantity": "the formation energy at charge +1, in eV"}, {"quantity": "the formation energy at charge −1, in eV"}, {"quantity": "the level (+1/−1) from the conduction edge with H⁻ alone at −1, in eV", "methods_and_checks": ["Plane-wave PAW DFT, in periodic amorphous cells of 52 to 72 metal atoms that a learned potential quenched and r²SCAN relaxed. r²SCAN found the structures, and the hybrids are single points there. DD-PBE0 has 1/ε∞ of exact exchange, and HISS is a double range-separated hybrid. \"HSE06, relaxed\" is no single point, but has each structure converged again in HSE06. At each charge DFT relaxed starting structures about the site, and for a full shell that stayed there a learned potential proposed more. The lowest form at the site was taken, which needn't be the lowest in the cell. Where hops were searched, it then settled, step by step, into any lower minimum that it reaches with its electrons kept, either over less than 0.2 eV or, if that minimum is no hop away, by a way no higher than its lowest hop. Values are for the settled form unless they say otherwise. H was searched throughout one sphere, of radius 3.5 Å about an O, so its forms lie at different places. At +1 it's a hydroxyl. At −1 it was searched as H⁻ on metal, and separately as a hydroxyl beside two electrons that metals trap within 4.2 Å of the H, and a level takes the lower of those in each method unless it says otherwise. That second search mostly began by drawing two metals together as the O between them made way, or by making room for a lone pair on any Sn, Sb or Ge. It had no learned potential, hops or settling, so how fast its form arises is unknown, and charge 0 wasn't started from it. A formation energy has the Fermi level at the conduction edge, counts O from ½O₂ and H from ½H₂ at rest, and has Kumagai and Oba's correction for a charge's images. A level (q/q′) is the Fermi level at which those charges tie. Levels are counted from the same method's conduction edge in the perfect cell, with its atoms at rest, so a negative one is in the gap and a positive one in the band. A site that has no such form, as one that traps nothing, has no value. A random sample of defects was repeated, across some tens of amorphous oxides of In or Sn with various other cations. From each method's conduction edge, 136 levels lay on average 0.53 eV higher in r²SCAN than in the RPA with G₀W₀'s edge, and 0.38 higher in HSE06 (20 and 14% of G₀W₀'s gap). DD-PBE0's and HISS's differed from the RPA's by 2 and 4% of it (root mean squares), though their gaps are 19 and 23% wider. None of those was a one-electron level, or that of a hydroxyl's own search. Shallow forms may ionise in a larger cell. Nothing that this method gives for defects in this film has been checked against measurements. Against six measured amorphous oxides with Sn or Mg, HSE06's gaps were on average 31% too narrow, and HISS's and DD-PBE0's 12 and 15% off (root mean squares). What follows is of the same method in oxides of In, Ga and Zn alone. We found no measured thermodynamic level or formation energy of this defect in an amorphous film, so those and their trends with composition are unchecked. r²SCAN and HSE06 make H a shallow donor in crystalline ZnO, In₂O₃ and β-Ga₂O₃, as H or muonium is observed to be, while DD-PBE0 and HISS put its (+1/−1) level 0.3 eV under β-Ga₂O₃'s conduction edge. In dense amorphous InGaZnO₄ each method makes the lowest H⁺ stabler than the lowest H⁻ up to the conduction edge, in all eight cells, and in HSE06 no neutral atom was stable at any of 58 sites, as measured carriers and muons imply. A hydroxyl beside two trapped electrons, which was searched after that check, is stabler than the cell's lowest H⁺ at the edge in one of them in DD-PBE0 and HISS, and in none in r²SCAN or HSE06. With no bar set, H⁻'s filled level there (at the 50 or so sites where it stood out from the valence band) was on average 27% shallower in HSE06 than a measured state that grows with H but may be OH's, and 3 to 6% deeper in HISS and DD-PBE0. Five of hydrogen's harmonic wavenumbers in crystalline ZnO and In₂O₃ were 5.3% from measured ones in r²SCAN (root mean square, with the stretches' anharmonicity taken out), which just misses our bar of 5%. HSE06's gap of amorphous InGaZnO₄ is 21% under measured ones, and DD-PBE0's and HISS's are 8 to 9% over."], "members": [{"member": "cell 1, site 128", "r²SCAN": 1.34}, {"member": "cell 1, site 131", "r²SCAN": 1.28}, {"member": "cell 2, site 73"}, {"member": "cell 2, site 86", "r²SCAN": 1.31}, {"member": "cell 3, site 88", "r²SCAN": 1.5}, {"member": "cell 3, site 92", "r²SCAN": 1.62}, {"member": "cell 4, site 117", "r²SCAN": 1.62}, {"member": "cell 4, site 60", "r²SCAN": 1.33}, {"member": "cell 5, site 114", "r²SCAN": 1.45}, {"member": "cell 5, site 81", "r²SCAN": 1.04}, {"member": "cell 6, site 113", "r²SCAN": 1.29}, {"member": "cell 6, site 97", "r²SCAN": 1.43}]}, {"quantity": "the formation energy at charge −1 with H⁻ alone, in eV"}, {"quantity": "the energy at charge −1 of the hydroxyl beside trapped electrons, over H⁻'s, in eV", "methods_and_checks": ["Plane-wave PAW DFT, in periodic amorphous cells of 52 to 72 metal atoms that a learned potential quenched and r²SCAN relaxed. r²SCAN found the structures, and the hybrids are single points there. DD-PBE0 has 1/ε∞ of exact exchange, and HISS is a double range-separated hybrid. \"HSE06, relaxed\" is no single point, but has each structure converged again in HSE06. At each charge DFT relaxed starting structures about the site, and for a full shell that stayed there a learned potential proposed more. The lowest form at the site was taken, which needn't be the lowest in the cell. Where hops were searched, it then settled, step by step, into any lower minimum that it reaches with its electrons kept, either over less than 0.2 eV or, if that minimum is no hop away, by a way no higher than its lowest hop. Values are for the settled form unless they say otherwise. H was searched throughout one sphere, of radius 3.5 Å about an O, so its forms lie at different places. At +1 it's a hydroxyl. At −1 it was searched as H⁻ on metal, and separately as a hydroxyl beside two electrons that metals trap within 4.2 Å of the H, and a level takes the lower of those in each method unless it says otherwise. That second search mostly began by drawing two metals together as the O between them made way, or by making room for a lone pair on any Sn, Sb or Ge. It had no learned potential, hops or settling, so how fast its form arises is unknown, and charge 0 wasn't started from it. A formation energy has the Fermi level at the conduction edge, counts O from ½O₂ and H from ½H₂ at rest, and has Kumagai and Oba's correction for a charge's images. A level (q/q′) is the Fermi level at which those charges tie. Levels are counted from the same method's conduction edge in the perfect cell, with its atoms at rest, so a negative one is in the gap and a positive one in the band. A site that has no such form, as one that traps nothing, has no value. A random sample of defects was repeated, across some tens of amorphous oxides of In or Sn with various other cations. From each method's conduction edge, 136 levels lay on average 0.53 eV higher in r²SCAN than in the RPA with G₀W₀'s edge, and 0.38 higher in HSE06 (20 and 14% of G₀W₀'s gap). DD-PBE0's and HISS's differed from the RPA's by 2 and 4% of it (root mean squares), though their gaps are 19 and 23% wider. None of those was a one-electron level, or that of a hydroxyl's own search. Shallow forms may ionise in a larger cell. Nothing that this method gives for defects in this film has been checked against measurements. Against six measured amorphous oxides with Sn or Mg, HSE06's gaps were on average 31% too narrow, and HISS's and DD-PBE0's 12 and 15% off (root mean squares). What follows is of the same method in oxides of In, Ga and Zn alone. We found no measured thermodynamic level or formation energy of this defect in an amorphous film, so those and their trends with composition are unchecked. r²SCAN and HSE06 make H a shallow donor in crystalline ZnO, In₂O₃ and β-Ga₂O₃, as H or muonium is observed to be, while DD-PBE0 and HISS put its (+1/−1) level 0.3 eV under β-Ga₂O₃'s conduction edge. In dense amorphous InGaZnO₄ each method makes the lowest H⁺ stabler than the lowest H⁻ up to the conduction edge, in all eight cells, and in HSE06 no neutral atom was stable at any of 58 sites, as measured carriers and muons imply. A hydroxyl beside two trapped electrons, which was searched after that check, is stabler than the cell's lowest H⁺ at the edge in one of them in DD-PBE0 and HISS, and in none in r²SCAN or HSE06. With no bar set, H⁻'s filled level there (at the 50 or so sites where it stood out from the valence band) was on average 27% shallower in HSE06 than a measured state that grows with H but may be OH's, and 3 to 6% deeper in HISS and DD-PBE0. Five of hydrogen's harmonic wavenumbers in crystalline ZnO and In₂O₃ were 5.3% from measured ones in r²SCAN (root mean square, with the stretches' anharmonicity taken out), which just misses our bar of 5%. HSE06's gap of amorphous InGaZnO₄ is 21% under measured ones, and DD-PBE0's and HISS's are 8 to 9% over."], "members": [{"member": "cell 1, site 128", "note": "Its trapped form is shallow in r²SCAN.", "r²SCAN": -1.23}, {"member": "cell 1, site 131", "note": "Its trapped form is shallow in r²SCAN.", "r²SCAN": -1.19}, {"member": "cell 2, site 73", "r²SCAN": -1.23}, {"member": "cell 2, site 86", "r²SCAN": -0.96}, {"member": "cell 3, site 88", "r²SCAN": -1.18}, {"member": "cell 3, site 92", "r²SCAN": -1.25}, {"member": "cell 4, site 117", "note": "Its trapped form is shallow in r²SCAN.", "r²SCAN": -0.76}, {"member": "cell 4, site 60", "note": "Its trapped form is shallow in r²SCAN.", "r²SCAN": -1.12}, {"member": "cell 5, site 114", "r²SCAN": -0.97}, {"member": "cell 5, site 81", "note": "Its trapped form is shallow in r²SCAN.", "r²SCAN": -1.05}, {"member": "cell 6, site 113", "r²SCAN": -1.09}, {"member": "cell 6, site 97", "r²SCAN": -1.16}]}, {"quantity": "the barrier of the lowest hop found at charge +1 (the proton moves to another O), in eV"}, {"quantity": "the barrier of the lowest hop found at charge −1 (H moves among the metals), in eV"}, {"quantity": "the barrier of the lowest hop found at charge −1 (from H on metal to a hydroxyl), in eV"}]}